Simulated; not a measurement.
{"formula": "Sr4RhPd", "space_group": "C2/c", "property": "electric field gradients and quadrupole couplings", "method": {"name": "r²SCAN", "program": "our DFT code", "known_error": "In our tests on 74 crystals, 83 quadrupole couplings of various elements lay typically 10% from the measured ones, and within 25% four times in five, though small ones can be far off."}, "notes": ["The gradients are for atoms at rest. Vzz is the tensor's principal value of largest size. A coupling is the size of eQVzz/h, for the isotope's tabulated quadrupole moment Q (Stone, IAEA, INDC(NDS)-0833, 2021). A site's number counts its element's sites in the structure's order.", "The gradient at Pd is what is left of large parts that cancel. In our repeats of gradients over 0.3 × 10²¹ V/m² that passed our other checks, our DFT code's and VASP's sizes differed by over a quarter at 3 of 36 sites of Pd and 12 of 55 of Pt."], "caution": "Some of these results are doubtful; see the notes after them.", "structure": {"cell": {"a": 9.779, "b": 14.354, "c": 6.901, "beta": 124.72}, "sites": [["Sr", "8f", 0.127, 0.1752, 0.097], ["Sr", "8f", 0.2042, 0.4417, 0.2633], ["Rh", "4e", 0, 0.0017, 0.25], ["Pd", "4e", 0, 0.6366, 0.25]], "relaxed_in": "r²SCAN", "starting_structure": "a calculated one from the Open Quantum Materials Database"}, "values": {"sites": {"Sr1": {"Vzz_1e21_V_per_m2": -2.34, "asymmetry": 0.74, "isotope": "87Sr", "quadrupole_coupling_size_MHz": 17.3, "highest_NQR_line_MHz": 2.75}, "Sr2": {"Vzz_1e21_V_per_m2": -4.93, "asymmetry": 0.72, "isotope": "87Sr", "quadrupole_coupling_size_MHz": 36.4, "highest_NQR_line_MHz": 5.8}, "Rh": {"Vzz_1e21_V_per_m2": -6.05, "asymmetry": 0.74}, "Pd": {"Vzz_1e21_V_per_m2": 4.26, "asymmetry": 0.24, "Vzz_axis": "at 34° to its shortest bond (to Sr)", "isotope": "105Pd", "quadrupole_coupling_size_MHz": 67.9, "highest_NQR_line_MHz": 20.2}}}, "ground_state": {"method": "r²SCAN", "program": "our DFT code", "energy_above_hull_meV_per_atom": 13, "magnetic_order": "none"}, "notes_on_the_results": {"notes": ["By Löwdin's projections, Pd's d orbitals hold 9.48 electrons, and dxy + dx²−y² − (dxz + dyz)/2 − dz² is +0.01, with z along the axis of Vzz. These counts move charge from anions to cations, so they compare only between sites with like neighbours, and to about 0.03 electron. A positive imbalance makes Vzz more positive, but uneven p orbitals, which aren't counted, often outweigh it.", "At Sr1, Sr2 and Rh, a coarser mesh of k-points may change the gradient by up to a quarter, or by 0.04 × 10²¹ V/m² where it is small."]}, "run_times": {"this_property": ["Our DFT code, r²SCAN single point with electric field gradients, 2 runs (12 atoms): 15 s (224 k-points) and 30 s (480 k-points) on 16 vCPUs (AMD EPYC).", "Our DFT code, r²SCAN single point (12 atoms, 224 k-points): 21 s on 16 vCPUs (AMD EPYC).", "Together these used 18 vCPU-minutes."]}}